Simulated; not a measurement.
{"formula": "TbZrSb", "space_group": "I4/mmm", "property": "shifts of the vibrations at Γ with pressure", "method": {"name": "harmonic modes at Γ, from force constants by displacements in r²SCAN+rVV10, in cells with 2% less and more volume, with the shape and atoms relaxed", "program": "Our DFT code, with our own scripts for the modes and their slopes", "known_error": "In our only test on a metal, Sb, the slope was nearly twice the measured one, while in 14 insulators without moments, half of 62 measured slopes, all under 10 cm⁻¹ per GPa, were met within 0.4."}, "notes": ["A Grüneisen parameter is −d ln ν/d ln V, and a slope is that times the frequency over the bulk modulus, both at zero pressure and 0 K.", "In our tests, two codes' Grüneisen parameters differed by up to 0.15 for lines above 170 cm⁻¹, and mostly by up to 0.4 for those from 90 to 150, and none under 90 was compared. For a line near 90 cm⁻¹ that pressure softens fast, they were −5.9 and −4.4.", "In our tests on 20 non-magnetic metals in r²SCAN, 1.5 times the k-points along each axis changed the highest line's Grüneisen parameter by 3% or less in 18, and by 10 and 14% in the other two.", "The k-points can move a metal's low modes far: in our tests a denser mesh raised one by half in one metal, and made a large imaginary one real in another.", "Wavevectors q are in the reciprocal axes of the conventional cell.", "Our tests of these vibrations against measurement had no crystal with a partly filled 4f shell in the core.", "The values leave out spin–orbit coupling.", "The remaining notes are on the crystal's structure and ground state.", "Tb is calculated as trivalent, with its 4f electrons held in the core, so their moment and levels are left out. Its PAW file is pslibrary's, regenerated with an added f projector that was set by agreement with VASP.", "The ground state's values with spin–orbit coupling are our DFT code's without it, plus the changes that VASP finds in r²SCAN, since our DFT code can't add it with our PAW files that hold 4f electrons in the core."], "caution": "Some of these results are doubtful; see the notes after them.", "structure": {"cell": {"a": 4.258, "c": 16.629}, "sites": [["Tb", "4e", 0, 0, 0.177], ["Zr", "4c", 0, 0.5, 0], ["Sb", "4e", 0, 0, 0.3675]], "relaxed_in": "r²SCAN+rVV10", "starting_structure": "a calculated one from the Materials Project"}, "values": {"highest_mode_slope_cm-1_per_GPa": 2.6, "highest_mode_gruneisen_parameter": 1.04, "least_gruneisen_parameter_of_modes_from_50_cm-1": 0.7, "modes": [{"frequency_cm-1": 71, "symmetry": "Eg", "allowed_in": "Raman", "gruneisen_parameter": 0.7, "slope_cm-1_per_GPa": 0.6, "kinetic_energy_and_motion": "Tb 61%, Sb 39%"}, {"frequency_cm-1": 106, "symmetry": "A1g", "allowed_in": "Raman", "gruneisen_parameter": 1.5, "slope_cm-1_per_GPa": 1.9, "kinetic_energy_and_motion": "Tb 89%"}, {"frequency_cm-1": 113, "symmetry": "Eu", "allowed_in": "infrared", "gruneisen_parameter": 1.3, "slope_cm-1_per_GPa": 1.7, "kinetic_energy_and_motion": "Zr 68%, Tb 31%"}, {"frequency_cm-1": 124, "symmetry": "A2u", "allowed_in": "infrared", "gruneisen_parameter": 2.0, "slope_cm-1_per_GPa": 2.8, "kinetic_energy_and_motion": "Tb 57%, Zr 26%, Sb 18%; stretches Tb–Sb"}, {"frequency_cm-1": 142, "symmetry": "A1g", "allowed_in": "Raman", "gruneisen_parameter": 2.0, "slope_cm-1_per_GPa": 3.3, "kinetic_energy_and_motion": "Sb 89%; stretches Tb–Sb and Zr–Sb"}, {"frequency_cm-1": 155, "symmetry": "B2u", "allowed_in": "neither Raman nor infrared", "gruneisen_parameter": 1.2, "slope_cm-1_per_GPa": 2.2, "kinetic_energy_and_motion": "Zr 100%; stretches Zr–Sb"}, {"frequency_cm-1": 159, "symmetry": "Eg", "allowed_in": "Raman", "gruneisen_parameter": 1.9, "slope_cm-1_per_GPa": 3.5, "kinetic_energy_and_motion": "Sb 61%, Tb 39%; stretches Tb–Sb"}, {"frequency_cm-1": 161, "symmetry": "Eu", "allowed_in": "infrared", "gruneisen_parameter": 1.4, "slope_cm-1_per_GPa": 2.7, "kinetic_energy_and_motion": "Sb 62%, Tb 26%; stretches Tb–Sb"}, {"frequency_cm-1": 175, "symmetry": "A2u", "allowed_in": "infrared", "gruneisen_parameter": 1.68, "slope_cm-1_per_GPa": 3.4, "kinetic_energy_and_motion": "Zr 50%, Sb 50%; stretches Zr–Sb"}, {"frequency_cm-1": 216, "symmetry": "Eu", "allowed_in": "infrared", "gruneisen_parameter": 1.04, "slope_cm-1_per_GPa": 2.6, "kinetic_energy_and_motion": "Zr 95%; stretches Zr–Sb"}], "bulk_modulus_GPa": 86, "percent_change_of_axes_for_1_percent_of_volume": {"a": 0.36, "c": 0.28}}, "ground_state": {"method": "r²SCAN+rVV10", "program": "our DFT code", "energy_above_hull_meV_per_atom": 0, "magnetic_order_without_4f_moments": "none"}, "notes_on_the_results": {"notes": ["If it's really a metal, free electrons largely hide the infrared lines.", "Its harmonic spectrum, by frozen waves, has a mode of 10i cm⁻¹ at q = (1/2, 1/2, 0), so the crystal may distort at 0 K, and all of this is for the undistorted structure."]}, "run_times": {"this_property": ["Our DFT code, r²SCAN+rVV10 relaxation in a fixed cell, 5 runs (6 atoms, 576 k-points): from 7 s (1 step) to 16 s (4 steps) on 16 vCPUs (Intel Xeon), summing to 65 s.", "Our DFT code, r²SCAN+rVV10 finite-difference Γ-point phonons with their ground state, 3 runs (6 atoms, 576 k-points): 2.5 to 3.1 min each on 16 vCPUs (Intel Xeon), summing to 8.3 min.", "Together these used 2.5 vCPU-hours."]}}